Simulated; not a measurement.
{"formula": "Mg3B7O13S", "space_group": "I-4c2", "property": "phonon spectrum", "method": {"name": "harmonic phonons by finite displacements in r²SCAN", "program": "Our DFT code for the forces and phonopy 4.13 for the dynamical matrices, with our own scripts for the force constants, their interpolation and the sums", "known_error": "In our tests of r²SCAN, 11 of 136 crystals with a measured structure had an imaginary mode, and in 7 crystals whose lowest mode was at 20i to 73i cm⁻¹, VASP's lay within 9 cm⁻¹ of it. Those tests had phonopy's usual interpolation, and not this one, which hasn't been tested against measurement. It's least sure for the softest sound waves, which it can make too stiff or too soft, above all in layers, chains or molecules."}, "notes": ["The force constants are from frozen waves at 4 distinct wavevectors, on a superlattice that is at least 17 Å across.", "The LO–TO splitting is from Born charges and ε∞ found by perturbation theory in our DFT code with PBEsol, on the crystal as relaxed in PBEsol, so the longitudinal modes and the highest frequency are less sure than the rest.", "The optical frequencies at Γ are without the shift of the longitudinal modes.", "The zone's boundary is listed only where a wave doubles the cell.", "A negative frequency is an imaginary one.", "Wavevectors q are in the reciprocal axes of the conventional cell.", "The remaining notes are on the crystal's structure and ground state.", "Where the moments lie on non-metals, the gap in r²SCAN can be far narrower than a hybrid functional's.", "r²SCAN can choose the wrong magnetic order, or give one to a crystal that really has none."], "caution": "Some of these results are doubtful; see the notes after them.", "values": {"has_imaginary_modes": true, "most_imaginary_frequency_cm-1": -98, "most_imaginary_at": "Γ", "highest_frequency_cm-1": 1288, "optical_frequencies_at_gamma_cm-1": [-98, 97, 114, 144, 144, 151, 166, 166, 187, 189, 189, 195, 214, 214, 214, 219, 219, 235, 235, 238, 238, 242, 261, 261, 268, 269, 281, 289, 303, 303, 325, 325, 330, 336, 336, 340, 346, 346, 365, 365, 368, 381, 384, 388, 388, 400, 412, 412, 421, 425, 428, 453, 453, 467, 475, 480, 482, 490, 490, 505, 505, 505, 511, 511, 513, 562, 564, 564, 577, 581, 581, 604, 612, 615, 615, 617, 620, 621, 632, 632, 632, 679, 681, 681, 685, 688, 688, 738, 752, 753, 793, 798, 812, 812, 818, 818, 866, 869, 889, 895, 896, 896, 947, 956, 956, 957, 957, 961, 962, 967, 967, 972, 973, 974, 974, 975, 985, 1059, 1059, 1060, 1066, 1070, 1070, 1078, 1103, 1108, 1108, 1153, 1161, 1164, 1164, 1167, 1191, 1192, 1193, 1193, 1230, 1248, 1253, 1263, 1263], "highest_longitudinal_frequency_at_gamma_cm-1": 1265, "frequencies_at_zone_boundary_cm-1": {"q = (1/2, 1/2, 0)": [-96, 100, 107, 118, 125, 139, 144, 148, 150, 155, 180, 184, 184, 188, 193, 203, 216, 221, 223, 232, 247, 249, 250, 265, 267, 268, 269, 276, 284, 292, 294, 298, 304, 309, 311, 322, 322, 324, 330, 337, 339, 348, 353, 359, 372, 376, 376, 392, 397, 411, 412, 420, 424, 433, 441, 443, 463, 465, 477, 494, 497, 498, 500, 503, 514, 526, 535, 537, 548, 552, 553, 554, 564, 565, 576, 584, 610, 618, 621, 629, 635, 645, 648, 648, 655, 667, 670, 724, 730, 739, 769, 770, 775, 776, 778, 792, 810, 828, 856, 856, 869, 874, 874, 882, 884, 943, 949, 950, 956, 960, 963, 964, 965, 967, 969, 972, 975, 976, 977, 1011, 1049, 1055, 1060, 1085, 1086, 1108, 1122, 1128, 1130, 1133, 1143, 1150, 1156, 1164, 1170, 1196, 1199, 1200, 1218, 1230, 1236, 1244, 1255, 1288], "q = (0, 0, 1)": [-87, 106, 122, 122, 132, 142, 145, 145, 149, 149, 161, 180, 180, 192, 192, 212, 220, 221, 221, 235, 236, 236, 255, 256, 264, 264, 282, 284, 284, 292, 294, 296, 297, 318, 318, 318, 328, 334, 336, 336, 341, 341, 342, 367, 367, 375, 381, 384, 384, 409, 422, 422, 429, 432, 446, 450, 450, 476, 477, 484, 484, 502, 505, 505, 517, 524, 524, 532, 548, 550, 550, 551, 558, 575, 575, 580, 619, 619, 623, 634, 643, 644, 648, 648, 651, 670, 670, 731, 731, 741, 750, 758, 763, 787, 790, 790, 830, 830, 839, 864, 868, 870, 874, 874, 891, 943, 948, 948, 960, 960, 965, 965, 966, 970, 971, 973, 974, 978, 978, 1006, 1052, 1052, 1055, 1086, 1086, 1106, 1119, 1125, 1135, 1135, 1140, 1140, 1169, 1170, 1171, 1194, 1197, 1197, 1197, 1235, 1241, 1256, 1256, 1286], "q = (1/2, 0, 1/2)": [5, 5, 115, 115, 126, 126, 145, 145, 163, 163, 172, 172, 205, 205, 212, 212, 223, 223, 229, 229, 232, 232, 244, 244, 256, 256, 262, 262, 274, 274, 291, 291, 309, 309, 316, 316, 328, 328, 337, 337, 346, 346, 359, 359, 375, 375, 388, 388, 413, 413, 422, 422, 428, 428, 459, 459, 470, 470, 478, 478, 490, 490, 500, 500, 521, 521, 530, 530, 532, 532, 572, 572, 578, 578, 581, 581, 615, 615, 625, 625, 627, 627, 644, 644, 672, 672, 702, 702, 708, 708, 770, 770, 780, 780, 785, 785, 831, 831, 842, 842, 853, 853, 914, 914, 921, 921, 922, 922, 959, 959, 961, 961, 970, 970, 974, 974, 978, 978, 1007, 1007, 1061, 1061, 1066, 1066, 1071, 1071, 1130, 1130, 1137, 1137, 1147, 1147, 1159, 1159, 1180, 1180, 1191, 1191, 1240, 1240, 1250, 1250, 1259, 1259]}, "dispersion_cm-1": {"(ζ, 0, 0)": {"ζ = 0": [-98, 0, 0, 0, 97, 114, 144, 144, 151, 166, 167, 187, 189, 189, 195, 214, 214, 214, "…", 1230, 1248, 1253, 1263, 1265], "ζ = 1/2*": [-91, 99, 107, 108, 118, 142, 144, 149, 150, 167, 172, 181, 183, 201, 201, "…", 1243, 1249, 1252, 1262, 1263], "ζ = 1": [-87, 106, 122, 122, 132, 142, 145, 145, 149, 149, 161, 180, 180, 192, 192, 212, 220, 221, 221, 235, 236, 236, "…", 1197, 1235, 1241, 1256, 1256, 1286]}, "(ζ, ζ, 0)": {"ζ = 0": [-98, 0, 0, 0, 97, 114, 144, 144, 151, 166, 167, 187, 189, 189, 195, 214, 214, 214, "…", 1230, 1248, 1253, 1263, 1265], "ζ = 1/4*": [-96, 74, 76, 99, 110, 129, 141, 150, 151, 161, 167, 187, 187, 191, 206, "…", 1233, 1249, 1255, 1260, 1273], "ζ = 1/2": [-96, 100, 107, 118, 125, 139, 144, 148, 150, 155, 180, 184, 184, 188, 193, 203, "…", 1230, 1236, 1244, 1255, 1288]}, "(0, 0, ζ)": {"ζ = 0": [-77, 0, 0, 0, 97, 114, 144, 144, 152, 166, 166, 187, 189, 189, 198, 214, 214, 214, 219, 219, 235, 235, 237, "…", 1230, 1242, 1248, 1253, 1263, 1263], "ζ = 1/2*": [-4, 49, 75, 75, 122, 134, 142, 142, 162, 162, 166, 175, 191, 191, 208, 208, 213, 219, 220, 220, 230, 230, "…", 1208, 1244, 1248, 1261, 1261, 1270], "ζ = 1": [-87, 106, 122, 122, 132, 142, 145, 145, 149, 149, 161, 180, 180, 192, 192, 212, 220, 221, 221, 235, 236, 236, "…", 1197, 1235, 1241, 1256, 1256, 1286]}}, "density_of_states": {"bin_width_cm-1": 100, "percent_of_modes": [1, 8, 12, 12, 10, 9, 8, 6, 5, 11, 5, 8, 5], "percent_imaginary": 0.7}, "mean_frequency_cm-1": null, "zero_point_energy_meV_per_atom": null, "vibrational_entropy_J_per_K_mol_atoms": null, "isochoric_heat_capacity_J_per_K_mol_atoms": null}, "structure": {"cell": {"a": 8.525, "c": 12.045}, "sites": [["Mg", "4b", 0, 0, 0], ["Mg", "8e", 0.2205, 0.2205, 0.25], ["B", "4c", 0, 0.5, 0.25], ["B", "8h", 0.249, 0.749, 0], ["B", "16i", 0.0018, 0.339, 0.9197], ["O", "4d", 0, 0.5, 0], ["O", "16i", 0.0798, 0.3818, 0.8187], ["O", "16i", 0.0839, 0.2212, 0.9804], ["O", "16i", 0.1591, 0.2996, 0.4021], ["S", "4a", 0, 0, 0.25]], "relaxed_in": "r²SCAN", "starting_structure": "a calculated one from the Open Quantum Materials Database"}, "ground_state": {"method": "r²SCAN", "program": "our DFT code", "energy_above_hull_meV_per_atom": 43, "magnetic_order": "ferromagnetic", "kind_of_order_is_decided_in_this_method": false}, "notes_on_the_results": {"notes": ["For the interpolation, each force constant, apart from the dipoles' part, which is summed by Ewald's method, is shared among its pair's periodic images, with weights that fall as the seventh power of their distance, and the shares are then adjusted to meet Born and Huang's conditions of rotational invariance and zero stress. That leaves the modes at the superlattice's own wavevectors as they were calculated.", "There are imaginary modes at 3 of the 4 wavevectors that were calculated. The lowest calculated mode is 98i cm⁻¹ at Γ. It has 63% of its kinetic energy on Mg and 34% on S, and moves the atoms mostly along c. Mg moves furthest. So the crystal would distort at 0 K, unless zero-point motion prevents it. Heat can make such a structure stable, which harmonic phonons can't show.", "The sums over the modes don't count as values, since they need every mode to be real. With every imaginary mode, which is 0.7% of all, taken as a real one of the same size, the sums over the zone give a mean frequency of 623 cm⁻¹, a zero-point energy of 115.9 meV per atom, and at 298 K an entropy of 10.6 and a heat capacity of 13.3 J/(K·mol of atoms).", "The forces are those of its calculated ferromagnetic order at 0 K.", "The dispersion's lines are in the reciprocal axes of the conventional cell, and run from Γ up to the wave that doubles the primitive cell. A point with * is interpolated, which is least sure for the lowest branches, and can make a real mode imaginary, or an imaginary one real. At ζ = 0 the longitudinal modes have their shift for that direction. Only the lowest and the highest modes are listed, and … stands for the rest.", "The remaining notes are on the crystal's structure and ground state.", "The crystal's relaxation began in space group F-43c with 48 atoms in the primitive cell, and didn't keep that symmetry.", "The magnetic order is undecided, since the lowest states are too close to rank with confidence.", "The gap depends on the order: in r²SCAN and on the same k-points, another state, with opposed spins and no net moment, has a gap that is 0.10 eV wider."]}, "run_times": {"this_property": ["Our DFT code, r²SCAN single point, 172 runs (spin-polarised): from 17 s (48 atoms, 4×4×4 k-mesh) to 6.3 min (96 atoms, 32 k-points) on 16 vCPUs, summing to 6.3 h.", "Our DFT code, PBEsol single point, 3 runs (spin-polarised): from 39 s (48 atoms, 5×5×5 k-mesh) to 74 s (96 atoms, 75 k-points) on 16 vCPUs (Intel Xeon), summing to 2.6 min.", "Our DFT code, PBEsol relaxation (96 atoms, 36 k-points, spin-polarised, 5 steps): 90 s on 16 vCPUs (Intel Xeon).", "Our DFT code, PBEsol single point with band energies, 3 runs (48 atoms, 5×5×5 k-mesh, spin-polarised): from 24 s (bands at 7 k-points) to 92 s (bands at 60 k-points) on 16 vCPUs, summing to 2.7 min.", "Our DFT code, PBEsol DFPT permittivity and Born charges with their ground state (48 atoms, 5×5×5 k-mesh, further k-points of its own for the field's response, spin-polarised): 3.2 min on 16 vCPUs (Intel Xeon).", "phonopy, phonon spectrum and thermal properties from given force constants (48 atoms): 18 s on 4 vCPUs (AMD EPYC).", "phonopy, phonon spectrum and thermal properties from given force constants (48 atoms): 4.2 min on 1 vCPU (Intel Xeon).", "phonopy, phonon density of states from given force constants (48 atoms): 74 s on 1 vCPU (Intel Xeon).", "phonopy, phonon dispersion from given force constants (48 atoms): 4 s on 1 vCPU (Intel Xeon).", "Together these used 104 vCPU-hours."]}}